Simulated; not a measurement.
{"material": "I4/mcm TiSb₂(112) on Pnnm CrB₄(001)", "family": "joints between two conductors", "design": {"substrate": "CrB4", "film": "TiSb2", "fit": 1}, "method": "One abrupt interface between two stoichiometric slabs in vacuum, at 0 K, with the film strained to the substrate. Indices are on the axes of each space group's standard setting. Each crystal was relaxed beforehand in r²SCAN+rVV10 in VASP. The learned potential PET-MAD ranked its faces and endings, and with D3 chose the arrangement, and but for magnetic metals and some other magnets set the film's thinning and inner displacements and each slab's far face, which DFT holds as they are. r²SCAN+rVV10 in our DFT code (PAW, 480 eV, dipole correction) relaxed up to 6 Å on each side of the interface, and the same atoms of each slab alone, for up to three pairs of endings. The values are those of the pair with the highest work of separation less the cost of its two cuts, which is the potential's less what the bare slabs gain in DFT.", "check_against_measurements": {"summary": "The works were compared with published values for 30 pairs. The 6 pairs of solid elements, whose values rest on estimated surface energies, were 0.27 J/m² off (root mean square), but the 24 of a metal on a carbide, nitride or boride, mostly measured as liquid drops and then raised by 28% (the median by which the solid metals' calculated surface energies exceed their liquids' measured surface tensions), were 1.3 J/m² too high on average, and their differences hardly beat predicting none (1.15 against 1.26 J/m²). The work functions of 41 faces, nearly all of elements, were 0.31 eV off, and 0.11 eV too low on average. Works between other compounds, and the distance, are unchecked. About a fifth of the library was added after this comparison: most of its magnets, ordered alloys and semimetals, every crystal of over 24 atoms, and those with Pr, Nd or a noble gas.", "properties": {"work of separation": {"bar": "missed, with an error in a change of 1.18 J/m², against a bar of 0.45 and 1.44 for predicting no change", "least_change_taken_as_resolved": "1.45 J/m²"}, "contact potential": {"bar": "missed, with an error in a change of 0.41 eV, against a bar of 0.30 and 0.82 for predicting no change", "least_change_taken_as_resolved": "0.45 eV"}}}, "warnings": ["Nothing tests how far the two crystals would react in time, or whether this interface could be grown. Other faces, endings or oxygen contents can give very different values."], "substrate": {"formula": "CrB4", "space_group": "Pnnm", "lattice_lengths_A": [4.706, 5.452, 2.845], "face": "(001)", "cells_in_the_ending": 1, "outer_planes_before_relaxing": "CrB₄, CrB₄ at 1.4 Å, CrB₄ at 2.8 Å", "on_the_relaxed_bare_face": "each element's outermost atom lies at a depth of 0.0 Å for B and 0.1 Å for Cr", "bare_work_function_eV": 4.83}, "film": {"formula": "TiSb2", "space_group": "I4/mcm", "lattice_lengths_A": [6.677, 6.677, 5.785], "face": "(112)", "cells_in_the_ending": 1, "outer_planes_before_relaxing": "Sb, Ti₂Sb₂ at 0.7 Å, Sb at 1.5 Å, Sb at 2.5 Å", "on_the_relaxed_bare_face": "each element's outermost atom lies at a depth of 0.0 Å for Sb and 0.9 Å for Ti", "note": "The lattice lengths are the unstrained crystal's, and the bare levels the strained film's.", "bare_work_function_eV": 4.51}, "fit": "1 cell of TiSb₂(112) on 2 of CrB₄(001), with [11-1] along [010], in 51.3 Å² and 100 atoms; the film is strained by −0.3% and −1.5% in the plane and +1.1% along its normal", "values": {"work_of_separation_J_per_m2": 2.88, "shortest_distance_across_A": 2.39, "contact_potential_eV": -0.32}, "standard_errors": {}, "definitions": {"work_of_separation_J_per_m2": "The energy to part the interface into two relaxed slabs, with the film still strained.", "shortest_distance_across_A": "The shortest distance between an atom of the substrate and one of the film.", "contact_potential_eV": "The film's work function less the substrate's, on the bare faces that join."}, "search": ["the learned potential PET-MAD, with D3's dispersion, relaxed 48 placings of 3 pairs of endings, and has a work of separation of 3.05 J/m² for this one", "CrB₄ ends, before relaxing and in one cell of its face, in CrB₄, CrB₄ at 1.4 Å, CrB₄ at 2.8 Å", "TiSb₂ ends, before relaxing and in one cell of its face, in Sb, Ti₂Sb₂ at 0.7 Å, Sb at 1.5 Å, Sb at 2.5 Å"], "other_endings": ["in the same DFT with TiSb₂ ending in TiSb, Sb at 0.7 Å, Sb at 1.7 Å, Ti₂Sb₂ at 2.5 Å (the cut goes through a plane of Ti₂Sb₂, and leaves it partly filled, with TiSb), which ranks 0.55 J/m² behind: contact potential −0.55 eV and work of separation 2.34 J/m², with a bare work function of 4.28 eV for TiSb₂ and Ti–B nearest across (its joined cell's furthest atom, of Sb, moved 2.08 Å; less sure, for a rearranged joined cell and the start of a reaction or of mixing)", "in the same DFT with TiSb₂ ending in Sb, Sb at 1.0 Å, Ti₂Sb₂ at 1.7 Å, Sb at 2.5 Å, which ranks 0.86 J/m² behind: contact potential −0.04 eV and work of separation 2.09 J/m², with a bare work function of 4.79 eV for TiSb₂ and Sb–B nearest across (its joined cell's furthest atom, of Sb, moved 0.82 Å)"], "bonding": "shortest distance across 2.39 Å (Sb–B, the film's atom first); contacts within 1.17 times their covalent radii and 0.7 Å of both atoms' shortest: Sb–B 3.9 per nm² at 2.39–2.48 Å, Ti–B 9.7 per nm² at 2.39–2.84 Å, Sb–Cr 7.8 per nm² at 2.65–2.79 Å, Ti–Cr 3.9 per nm² at 2.74–2.76 Å", "structure": {"cell_A": [[0.0, 5.452, 0.0], [-9.412, 0.0, 0.0], [0.0, 0.0, 34.56]], "symbols": "Cr B B B B Cr B B B B Cr B B B B Cr B B B B Cr B B B B Cr B B B B Cr B B B B Cr B B B B Cr B B B B Cr B B B B Cr B B B B Cr B B B B Cr B B B B Cr B B B B Sb Ti Ti Sb Sb Sb Sb Ti Ti Sb Sb Sb Sb Ti Ti Sb Sb Sb Sb Ti Ti Sb Sb Sb Sb Ti Ti Sb Sb Sb", "substrate_atoms": 70, "positions_from_the_learned_potential_A": [[-4.7, 0.0, 6.66], [-0.65, 3.37, 6.72], [-4.05, 2.09, 6.71], [-0.99, 1.75, 6.64], [-3.71, 3.7, 6.64], [-2.35, 2.73, 7.97], [-3.08, 4.74, 7.89], [-1.62, 0.71, 7.88], [-3.42, 0.98, 7.91], [-1.28, 4.47, 7.91], [-4.7, 0.0, 9.37], [-0.76, 3.43, 9.36], [-3.95, 2.02, 9.36], [-1.08, 1.73, 9.36], [-3.63, 3.72, 9.36], [-2.35, 2.73, 10.77], [-3.12, 4.73, 10.77], [-1.59, 0.72, 10.77], [-3.41, 0.98, 10.77], [-1.29, 4.47, 10.77], [-4.7, 5.45, 12.18], [-0.78, 3.45, 12.19], [-3.92, 2.0, 12.2], [-1.08, 1.73, 12.2], [-3.63, 3.72, 12.2], [-2.36, 2.73, 13.59], [-3.12, 4.74, 13.68], [-1.6, 0.73, 13.68], [-3.43, 0.99, 13.67], [-1.28, 4.48, 13.64], [-4.79, 5.43, 14.99], [-0.68, 3.42, 14.88], [-4.05, 2.09, 15.0], [-0.99, 1.79, 14.99], [-3.68, 3.71, 14.98], [-9.41, 0.0, 6.66], [-5.36, 3.37, 6.72], [-8.76, 2.09, 6.71], [-5.7, 1.75, 6.64], [-8.41, 3.7, 6.64], [-7.06, 2.73, 7.97], [-7.79, 4.74, 7.89], [-6.33, 0.71, 7.88], [-8.13, 0.98, 7.91], [-5.99, 4.47, 7.91], [-9.41, 0.0, 9.37], [-5.46, 3.43, 9.36], [-8.66, 2.02, 9.36], [-5.78, 1.73, 9.36], [-8.33, 3.72, 9.36], [-7.06, 2.73, 10.77], [-7.83, 4.73, 10.77], [-6.29, 0.72, 10.77], [-8.12, 0.98, 10.77], [-6.0, 4.47, 10.77], [-0.01, 5.45, 12.18], [-5.47, 3.45, 12.16], [-8.65, 2.0, 12.17], [-5.75, 1.74, 12.16], [-8.37, 3.71, 12.16], [-7.06, 2.72, 13.53], [-7.82, 4.72, 13.58], [-6.3, 0.72, 13.57], [-8.11, 0.97, 13.58], [-6.0, 4.47, 13.57], [-9.34, 0.0, 14.99], [-5.44, 3.39, 14.86], [-8.69, 2.08, 14.84], [-5.77, 1.78, 14.89], [-8.34, 3.68, 14.91], [-7.02, 2.15, 27.92], [-4.62, 3.16, 27.01], [-0.01, 3.16, 27.01], [-3.77, 0.37, 27.31], [-0.86, 0.37, 27.31], [-7.02, 4.78, 26.55], [-2.31, 3.18, 25.42], [-9.34, 4.66, 24.65], [-4.69, 4.66, 24.65], [-8.45, 1.92, 24.64], [-5.58, 1.92, 24.64], [-2.31, 0.71, 23.93], [-7.02, 4.64, 22.92], [-4.65, 0.68, 22.17], [-9.39, 0.68, 22.17], [-3.75, 3.42, 22.16], [-0.88, 3.4, 22.17], [-7.02, 2.18, 21.44], [-2.31, 0.64, 20.44], [-9.37, 2.19, 19.67], [-4.66, 2.19, 19.68], [-8.45, 4.9, 19.72], [-5.58, 4.9, 19.72], [-2.31, 3.71, 18.82], [-7.01, 2.32, 17.97], [-4.68, 3.78, 17.12], [-9.32, 3.75, 17.12], [-3.74, 1.01, 17.2], [-0.94, 0.96, 17.24], [-7.02, 5.39, 16.54]], "relaxed_positions_A": [[-4.7, 0.0, 6.66], [-0.65, 3.37, 6.72], [-4.05, 2.09, 6.71], [-0.99, 1.75, 6.64], [-3.71, 3.7, 6.64], [-2.35, 2.73, 7.97], [-3.08, 4.74, 7.89], [-1.62, 0.71, 7.88], [-3.42, 0.98, 7.91], [-1.28, 4.47, 7.91], [-4.7, 0.0, 9.37], [-0.76, 3.43, 9.36], [-3.95, 2.02, 9.36], [-1.08, 1.73, 9.36], [-3.63, 3.72, 9.36], [-2.35, 2.73, 10.77], [-3.12, 4.73, 10.77], [-1.59, 0.72, 10.77], [-3.41, 0.98, 10.77], [-1.29, 4.47, 10.77], [-4.7, 5.45, 12.19], [-0.78, 3.45, 12.19], [-3.92, 2.0, 12.2], [-1.07, 1.74, 12.21], [-3.63, 3.72, 12.21], [-2.36, 2.73, 13.6], [-3.12, 4.74, 13.7], [-1.59, 0.72, 13.69], [-3.42, 0.98, 13.68], [-1.29, 4.48, 13.65], [-4.78, 5.42, 15.0], [-0.71, 3.42, 14.92], [-4.02, 2.07, 15.01], [-0.98, 1.79, 15.0], [-3.67, 3.7, 15.03], [-9.41, 0.0, 6.66], [-5.36, 3.37, 6.72], [-8.76, 2.09, 6.71], [-5.7, 1.75, 6.64], [-8.41, 3.7, 6.64], [-7.06, 2.73, 7.97], [-7.79, 4.74, 7.89], [-6.33, 0.71, 7.88], [-8.13, 0.98, 7.91], [-5.99, 4.47, 7.91], [-9.41, 0.0, 9.37], [-5.46, 3.43, 9.36], [-8.66, 2.02, 9.36], [-5.78, 1.73, 9.36], [-8.33, 3.72, 9.36], [-7.06, 2.73, 10.77], [-7.83, 4.73, 10.77], [-6.29, 0.72, 10.77], [-8.12, 0.98, 10.77], [-6.0, 4.47, 10.77], [-0.01, 5.45, 12.19], [-5.47, 3.45, 12.17], [-8.65, 2.0, 12.18], [-5.75, 1.74, 12.17], [-8.36, 3.71, 12.17], [-7.06, 2.72, 13.56], [-7.82, 4.72, 13.59], [-6.3, 0.7, 13.58], [-8.09, 0.96, 13.59], [-6.0, 4.46, 13.59], [-9.33, -0.01, 15.0], [-5.43, 3.37, 14.9], [-8.69, 2.08, 14.87], [-5.75, 1.77, 14.91], [-8.36, 3.67, 14.95], [-7.04, 2.21, 27.92], [-4.63, 3.22, 27.0], [-0.02, 3.22, 27.0], [-3.79, 0.43, 27.31], [-0.87, 0.43, 27.31], [-7.03, 4.84, 26.55], [-2.33, 3.24, 25.41], [-9.36, 4.72, 24.65], [-4.71, 4.72, 24.65], [-8.47, 1.98, 24.64], [-5.6, 1.98, 24.64], [-2.32, 0.77, 23.93], [-7.03, 4.7, 22.91], [-4.66, 0.74, 22.17], [-9.4, 0.74, 22.16], [-3.76, 3.48, 22.16], [-0.89, 3.46, 22.17], [-7.03, 2.25, 21.42], [-2.32, 0.68, 20.44], [-9.38, 2.21, 19.67], [-4.68, 2.21, 19.67], [-8.47, 4.93, 19.72], [-5.59, 4.93, 19.73], [-2.32, 3.73, 18.81], [-7.03, 2.29, 18.0], [-4.7, 3.77, 17.19], [-9.31, 3.75, 17.18], [-3.75, 0.99, 17.23], [-0.94, 0.95, 17.24], [-7.02, 5.35, 16.55]], "largest_force_eV_per_A": 0.026}, "run_times": ["structure search with the learned potential PET-MAD and D3 (100 atoms): 235 s on 16 vCPUs (AMD EPYC).", "r²SCAN+rVV10 relaxation of a slab in our DFT code, 7 runs (30 to 100 atoms): 42 to 340 s each on 16 vCPUs (AMD EPYC, Intel Xeon).", "r²SCAN+rVV10 single point of a slab in our DFT code, 7 runs (30 to 100 atoms): 35 to 234 s each on 16 vCPUs (Intel Xeon)."]}